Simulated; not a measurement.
{"formula": "NaTlS2O7", "space_group": "P-1", "property": "refractive index and optical absorption", "method": {"name": "r²SCAN by independent particles, moved to HSE06's gap, without excitons, local fields, phonons or spin–orbit coupling", "program": "dft", "known_error": "In our tests on 54 crystals with direct gaps over 1.2 eV, it missed the refractive index measured below the gap by 3% on average, while Abbe numbers were about a quarter too high, and absorption near the edge was often only half the measured."}, "notes": ["If p, d or f levels of Tl form a band edge, spin–orbit coupling mixes them, which can shrink the spread between polarisations.", "The onsets share the error of HSE06's gap. In our tests on 56 compounds of Tl, Pb or Bi, HSE06 without spin–orbit coupling missed the measured gap by 0.5 eV on average, and was usually too wide.", "Coordinates of k are in the reciprocal axes of the conventional cell.", "The remaining notes are on the crystal's structure and ground state.", "The gap in r²SCAN is typically 20 to 30% too narrow, by our tests.", "With spin–orbit coupling a gap in r²SCAN is usually too narrow, so it needn't be nearer the real one than the gap without."], "caution": "Some of these results are doubtful; see the notes after them.", "values": {"refractive_index_at_long_wavelengths": 1.68, "electronic_permittivity": 2.81, "refractive_index_at_589_nm": 1.69, "birefringence_at_long_wavelengths": 0.005, "birefringence_at_589_nm": 0.005, "abbe_number": 50, "onset_of_direct_absorption_at_1_per_μm_eV": 6.45, "onset_above_band_gap_eV": 0.14, "onset_of_direct_absorption_at_10_per_μm_eV": 6.83, "direct_absorption_at_589_nm_per_μm": 0, "efficiency_of_an_ideal_solar_cell_0.5_μm_thick_by_direct_absorption_percent": 0.0}, "structure": {"cell": {"a": 5.955, "b": 7.274, "c": 7.587, "alpha": 100.46, "beta": 90.82, "gamma": 93.68}, "sites": [["Na", "2i", 0.2014, 0.1458, 0.3981], ["Tl", "2i", 0.2211, 0.2836, 0.9268], ["S", "2i", 0.2806, 0.6723, 0.4167], ["S", "2i", 0.2957, 0.7844, 0.8058], ["O", "2i", 0.0963, 0.8902, 0.8074], ["O", "2i", 0.1104, 0.8068, 0.4092], ["O", "2i", 0.2251, 0.4878, 0.3135], ["O", "2i", 0.2721, 0.6253, 0.6222], ["O", "2i", 0.2974, 0.6683, 0.9421], ["O", "2i", 0.4931, 0.25, 0.6027], ["O", "2i", 0.4958, 0.1046, 0.2042]], "relaxed_in": "r²SCAN", "starting_structure": "a guess, made by putting other elements into another crystal's structure, and relaxing or resizing it with learned potentials"}, "ground_state": {"method": "r²SCAN", "program": "dft", "energy_above_hull_meV_per_atom": 0, "magnetic_order": "none"}, "notes_on_the_results": {"notes": ["Every transition is moved up by 0.85 eV, which makes the least direct gap 6.40 eV, as in HSE06. The band gap in HSE06 is 6.31 eV, and without phonons nothing is absorbed between the two.", "The transition across r²SCAN's least direct gap, at the zone-boundary point k = (0.5, −0.5, 0), is allowed: its Kane energy 2|p|²/m is 1.40 eV, as a mean over polarisations. That is summed over the 2 transitions within about 0.03 eV of the lowest.", "Some polarisation reaches 1 per μm at 6.42 eV, and at 6.75 eV all of them do, a spread of 0.33 eV. The first polarisation lies at 41° from a and the last at 9° from c, 85° apart.", "Up to 13 eV, the mean ε₂, smoothed by 0.1 eV, has peaks of 2.9 at 7.9 eV, 3.3 at 9.0 eV and 3.0 at 11.0 eV.", "Spin–orbit coupling, which is left out, narrows the least direct gap by 0.29 eV, and may move the onsets by as much."]}, "run_times": {"this_property": ["HSE06 single point with band energies (22 atoms, 16 k-points, bands at 1 k-point): 21 s on 16 vCPUs (Intel Xeon).", "r²SCAN single point with independent-particle optics (22 atoms, 54 k-points, 149 bands, k·p interpolation between the k-points): 33 s on 16 vCPUs (Intel Xeon).", "r²SCAN single point with independent-particle optics (22 atoms, 54 k-points, 1 k-point for the optics, 47 empty bands): 17 s on 16 vCPUs (Intel Xeon).", "Together these used 19 vCPU-minutes."]}}